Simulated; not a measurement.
{"formula": "SrPdP2O7", "space_group": "Imma", "property": "band gap under pressure", "method": {"name": "r²SCAN, from cells of slightly less and more volume with the shape and atoms relaxed, at 0 K", "program": "dft", "known_error": "In our tests of r²SCAN on nine mostly stiff crystals without moments, the gap's dE/d ln V was on average 1.0 eV from the measured one and its dE/dP 7 meV per GPa, though a soft crystal's error per GPa can be many times that."}, "caution": "The crystal's structure or ground state is in some doubt; see the notes after the results.", "values": {"gap_slope_with_pressure_meV_per_GPa": -35.5, "gap_slope_with_log_volume_eV": 2.33, "least_direct_gap_slope_with_log_volume_eV": 2.29, "hydrostatic_bulk_modulus_GPa": 65.6}, "structure": {"cell": {"a": 5.973, "b": 13.434, "c": 7.449}, "sites": [["Sr", "4a", 0, 0, 0], ["Pd", "4c", 0.25, 0.25, 0.25], ["P", "8h", 0, 0.1437, 0.553], ["O", "4e", 0, 0.25, 0.6533], ["O", "8h", 0, 0.0629, 0.6891], ["O", "16j", 0.2147, 0.1416, 0.4372]], "relaxed_in": "r²SCAN", "starting_structure": "a calculated one from the Materials Project"}, "ground_state": {"method": "r²SCAN", "program": "dft", "energy_above_hull_meV_per_atom": 0, "band_gap_eV": 0.93, "magnetic_order": "none"}, "notes_on_the_results": {"notes": ["With 2% less and more volume (steps of 0.02 in ln V), and the shape and atoms relaxed, the pressure changes by +1.38 and −1.24 GPa, which is a bulk modulus of 65.6 GPa. Each 1% of volume changes a by 0.64%, b by 0.19% and c by 0.18%.", "The r²SCAN gap changes by −48 meV when squeezed and by +45 meV when stretched, so dE/d ln V is 2.33 eV and dE/dP is −35.5 meV per GPa.", "The least direct gap changes by −47 meV when squeezed and by +44 meV when stretched, so its dE/d ln V is 2.29 eV and its dE/dP is −34.9 meV per GPa.", "The remaining notes are on the crystal's structure and ground state.", "The crystal's relaxation began in space group Pnma with 44 atoms in the primitive cell, and ended within 0.03 Å of the higher symmetry of space group Imma.", "In our tests on compounds of Rh, Ir, Pd, Pt or Au with oxygen or a halogen, so narrow a gap in r²SCAN was typically 45 to 65% narrower than HSE06's, which may itself be too wide."]}, "run_times": {"this_property": ["r²SCAN relaxation in a fixed cell, 6 runs (22 atoms, 135 k-points): from 8 s (1 step) to 23 s (6 steps) on 16 vCPUs (AMD EPYC), summing to 79 s.", "r²SCAN single point with band energies, 3 runs (22 atoms, bands at 39 k-points): from 8 s (75 k-points) to 10 s (96 k-points) on 16 vCPUs (AMD EPYC), summing to 27 s.", "Together these used 28 vCPU-minutes."]}}